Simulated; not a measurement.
{"formula": "Ca2RuO4", "space_group": "I4/mmm", "property": "magnetic moments under pressure", "method": {"name": "r²SCAN, from cells of slightly less and more volume with the shape and atoms relaxed, at 0 K", "program": "dft", "known_error": "In our tests of r²SCAN on three strongly magnetic metals, the net moment's fall with pressure was within 12% of the measured one in two of them, but three times too small in YFe₂, and in 29 crystals whose d ln m/d ln V was 1 or more, another meta-GGA found no magnetic order in half, and typically differed by a factor of two in the rest."}, "notes": ["The remaining notes are on the crystal's structure and ground state.", "Without a U, r²SCAN can turn an insulating oxide or halide with moments into a metal.", "r²SCAN can give a metal moments that are too large, or that the real one lacks, and can choose the wrong order."], "caution": "The crystal's structure or ground state is in some doubt; see the notes after the results.", "values": {"log_moment_slope_with_log_volume": 0.07, "hydrostatic_bulk_modulus_GPa": 161}, "structure": {"cell": {"a": 3.832, "c": 12}, "sites": [["Ca", "4e", 0, 0, 0.3527], ["Ru", "2a", 0, 0, 0], ["O", "4c", 0, 0.5, 0], ["O", "4e", 0, 0, 0.1688]], "relaxed_in": "r²SCAN", "starting_structure": "a calculated one from the Open Quantum Materials Database"}, "ground_state": {"method": "r²SCAN", "program": "dft", "energy_above_hull_meV_per_atom": 75, "magnetic_order": "ferromagnetic", "kind_of_order_is_decided_in_this_method": false}, "notes_on_the_results": {"notes": ["With 2% less and more volume (steps of 0.02 in ln V), and the shape and atoms relaxed, in the same magnetic order, the pressure changes by +3.36 and −3.07 GPa, which is a bulk modulus of 161 GPa. Each 1% of volume changes a by 0.32% and c by 0.36%.", "The integral of the spin density's size, which is 0.29 μB per atom, changes by −0.15% when squeezed and by +0.15% when stretched, so d ln m/d ln V is 0.07. The net moment doesn't change.", "The remaining notes are on the crystal's structure and ground state.", "Another structure of this formula, a measured one (COD 1526044) in space group Pbca, lies 55 meV per atom below the crystal.", "The magnetic order is undecided, since the lowest states are too close to rank with confidence.", "The Ru ions lie on a symmetry axis and, by a rough count from the net moment, may have their d level partly filled, and no run started from a Jahn–Teller distortion that alternates from ion to ion. So r²SCAN could have missed a gap that needs such a distortion, or an order of the orbitals or charges.", "The ground state leaves out spin–orbit coupling, which is strong on Ru, and can change or remove the moments, and with them the order and any gap."]}, "run_times": {"this_property": ["r²SCAN relaxation in a fixed cell, 7 runs (7 atoms, 972 k-points, spin-polarised, 4 steps): 10 to 20 s each on 16 vCPUs, summing to 96 s."]}}